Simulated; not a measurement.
{"formula": "Au3InTiTe4", "space_group": "P-43m", "property": "infrared spectrum", "method": {"name": "r²SCAN+rVV10, from the harmonic vibrations at Γ and the Born charges, with the response to a field in r²SCAN", "program": "dft", "known_error": "In our tests of r²SCAN on 200 measured infrared and Raman lines of 41 crystals, half of the frequencies were within 1.6% and nine in ten within 7%, soft ones worst, but no intensity was compared with a measurement."}, "notes": ["By symmetry, the optical modes are A1 + E, seen in Raman spectra alone; 5T2, seen in both Raman and infrared spectra; and 2T1, seen in neither.", "Only a few kinds of bond are examined in naming a mode's motion, so it may also stretch others.", "The lines are at their harmonic, transverse frequencies. Stability away from Γ wasn't calculated. Intensities are areas, averaged over directions and for a mole of the formula as it's written. A relative one has the largest as 100, and is null where symmetry forbids the line. Only the main shares of the kinetic energy are given.", "The values leave out spin–orbit coupling.", "The remaining notes are on the crystal's structure and ground state.", "Without spin–orbit coupling, a narrow gap in r²SCAN+rVV10 of a compound of Sb, Te, Hg or Tl can be too wide as well as too narrow."], "caution": "Some of these results are doubtful; see the notes after them.", "values": {"infrared_active_lines": 5, "strongest_line_cm-1": 103, "its_intensity_km_per_mol": 255, "total_intensity_km_per_mol": 667, "highest_polar_longitudinal_frequency_cm-1": 264, "lines": [{"frequency_cm-1": 23, "symmetry": "T1", "relative_intensity": null, "raman_active": false, "kinetic_energy": "Au 80%, Te 20%"}, {"frequency_cm-1": 33, "symmetry": "T2", "relative_intensity": 2, "raman_active": true, "kinetic_energy": "Au 39%, In 31%, Te 27%"}, {"frequency_cm-1": 71, "symmetry": "T2", "relative_intensity": 0, "raman_active": true, "kinetic_energy": "Au 81%"}, {"frequency_cm-1": 103, "symmetry": "T2", "relative_intensity": 100, "raman_active": true, "kinetic_energy": "Te 45%, In 28%, Au 23%", "motion": "stretches Au–Te"}, {"frequency_cm-1": 112, "symmetry": "T1", "relative_intensity": null, "raman_active": false, "kinetic_energy": "Te 80%, Au 20%", "motion": "stretches Au–Te"}, {"frequency_cm-1": 126, "symmetry": "E", "relative_intensity": null, "raman_active": true, "kinetic_energy": "Te 100%", "motion": "stretches Au–Te"}, {"frequency_cm-1": 133, "symmetry": "T2", "relative_intensity": 86, "raman_active": true, "kinetic_energy": "Te 63%, In 21%", "motion": "stretches Au–Te"}, {"frequency_cm-1": 165, "symmetry": "A1", "relative_intensity": null, "raman_active": true, "kinetic_energy": "Te 100%"}, {"frequency_cm-1": 262, "symmetry": "T2", "relative_intensity": 72, "raman_active": true, "kinetic_energy": "Ti 80%, Te 20%", "motion": "stretches Ti–Te"}]}, "structure": {"cell": {"a": 6.53}, "sites": [["Au", "3c", 0, 0.5, 0.5], ["In", "1a", 0, 0, 0], ["Ti", "1b", 0.5, 0.5, 0.5], ["Te", "4e", 0.2669, 0.2669, 0.2669]], "relaxed_in": "r²SCAN+rVV10", "starting_structure": "a calculated one from the Open Quantum Materials Database"}, "ground_state": {"method": "r²SCAN+rVV10", "program": "dft", "energy_above_hull_meV_per_atom": 205, "magnetic_order": "none"}, "notes_on_the_results": {"notes": ["The second strongest line, at 133 cm⁻¹, is 86% as strong as the strongest, so a small error could make them change places.", "The Born charges, as means over directions and each element's atoms, are 0.76 for Au, 2.70 for In, 0.60 for Ti and −1.40 for Te. A line's dipole needn't follow from the mean Born charges, since their principal values run from −3.76 to −0.22 for Te. A flat surface's strongest phonon polariton, at which the permittivity is −1, lies at 137 cm⁻¹, and most of its motion is that of lines of higher frequency than the one at 103 cm⁻¹.", "In this method a strain lowers the structure's energy, so it is mechanically unstable, and these values are for it undistorted."]}, "run_times": {"this_property": ["r²SCAN+rVV10 finite-difference Γ-point phonons with their ground state (9 atoms, 5×5×5 k-mesh): 64 s on 16 vCPUs (Intel Xeon).", "r²SCAN DFPT permittivity and Born charges with their ground state (9 atoms, 5×5×5 k-mesh, further k-points of its own for the field's response): 16 s on 16 vCPUs (Intel Xeon).", "Together these used 21 vCPU-minutes."]}}